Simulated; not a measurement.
{"formula": "CuCo4InSe8", "space_group": "F-43m", "property": "electronic permittivity and Born charges", "method": {"name": "HSE06 perturbation theory, with the ions held, on the structure from r²SCAN", "program": "dft", "known_error": "In our tests of HSE06 on 19 crystals without moments, the electronic permittivity was typically 2% from the measured one, and at worst 35% too low."}, "notes": ["The indices and the reflectance, at normal incidence, hold well below the gap and above the vibrations, and the polarisability is by Clausius and Mossotti's relation.", "Tensors have x along a and y in the plane of a and b, and a Born tensor is that of the atom at its site's listed position, with a row for each direction of the field. An element's sites are numbered in the structure's order.", "The structure's stability wasn't tested in HSE06.", "The remaining notes are on the crystal's structure and ground state.", "r²SCAN puts Cu's and Ag's filled d levels too high, so such a compound's gap is typically 0.6 to 1.1 eV too narrow, and can close."], "caution": "Some of these results are doubtful; see the notes after them.", "values": {"electronic_permittivity": 12.1, "refractive_index": 3.48, "principal_refractive_indices": [3.481, 3.481, 3.481], "birefringence": 0.0, "reflectance_below_the_gap": 0.307, "electronic_polarisability_Å3_per_formula_unit": 50.1, "electronic_permittivity_tensor": [[12.1, 0, 0], [0, 12.1, 0], [0, 0, 12.1]], "born_charges_e": [{"site": "Cu", "mean": 0.35}, {"site": "Co", "mean": 0.38, "tensor": [[0.38, 0.77, 0.77], [0.77, 0.38, 0.77], [0.77, 0.77, 0.38]]}, {"site": "In", "mean": 2.54}, {"site": "Se1", "mean": -0.86, "tensor": [[-0.86, 0.08, 0.08], [0.08, -0.86, 0.08], [0.08, 0.08, -0.86]]}, {"site": "Se2", "mean": -0.24, "tensor": [[-0.24, 0.3, 0.3], [0.3, -0.24, 0.3], [0.3, 0.3, -0.24]]}]}, "structure": {"cell": {"a": 10.216}, "sites": [["Cu", "4a", 0, 0, 0], ["Co", "16e", 0.6277, 0.6277, 0.6277], ["In", "4c", 0.25, 0.25, 0.25], ["Se", "16e", 0.3935, 0.3935, 0.3935], ["Se", "16e", 0.8612, 0.8612, 0.8612]], "relaxed_in": "r²SCAN", "starting_structure": "a calculated one, made by putting other elements into a structure from the Materials Project or the Crystallography Open Database and relaxing it with the learned potential PET-OMat"}, "ground_state": {"method": "r²SCAN", "program": "dft", "energy_above_hull_meV_per_atom": 29, "magnetic_order": "none"}, "notes_on_the_results": {"notes": ["The DFT code puts the error of ε∞ from its k-points at 0.25, or 2.1% of its mean, which is within the 5% that we allow.", "Where the gap without exact exchange is narrow or closed, as it is here, HSE06's electronic permittivity can be far off."]}, "run_times": {"this_property": ["HSE06 single point (14 atoms, 3×3×3 k-mesh): 23 s on 16 vCPUs (Intel Xeon).", "HSE06 DFPT permittivity and Born charges with their ground state (14 atoms, 3×3×3 k-mesh, 6×6×6 k-mesh for the field's response in a reduced basis, 2×2×2 k-mesh for the exact exchange in that response): 21 min on 16 vCPUs (Intel Xeon).", "Together these used 5.7 vCPU-hours."]}}